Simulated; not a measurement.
{"material": "amorphous SiO₂/largely crystalline HfO₂ with an oxide layer of 75% Mg and 25% W", "family": "dipole layers between amorphous silica and largely crystalline hafnia", "design": {"dopant": "Mg", "codopant": "W", "share": 25}, "added_cations_1e14_per_cm2": {"Mg": 5.44, "W": 1.81}, "method": "Learned potentials made this structure. NEP89 quenched the two films, and PET-MAD relaxed them, and then, with every mass set to 25 u, melted the middle of the stack at 5000 K, held it at 3200 K for 4.5 ps, cooled it to 1400 K in 9 ps and then to 100 K, and relaxed it. r²SCAN at 500 eV (PAW, Γ point, dipole correction) then relaxed it for up to 12 steps, towards 0.12 eV/Å. Atoms tagged 0 stayed where the potentials put them, and those tagged 2 moved as one body. The undoped stacks' and crystalline oxides' values were calculated beforehand in the DFT code, with the same PAW files. A threshold shift is the vacuum step of a blank, which is the same stack with a layer of HfO₂, less this stack's.", "check_against_measurements": "This method missed its check: for six elements, differences between mean shifts were 0.32 V off, where 0.25 was allowed and predicting no change gives 0.44. That supports a large change's direction, and not its size. The other quantities are unchecked. No measured shift was compared for W.", "limits": "There is no silicon channel, gate metal or fixed charge, and the layer was put at the interface by hand. The potentials have no explicit long-range electrostatics. PET-MAD's energies favour large dipoles more than r²SCAN's do, so it probably exaggerates differences between layers. The slab's free faces can set its gap. The melt's height is fixed by an assumed volume for each oxide, which the added thickness mostly repeats.", "note": "This is one small glass. Its step scatters from glass to glass by 0.6 to 1.2 V, depending on the layer, so only the mean of many is a prediction. A state's shares are as the DFT code divides it among the atoms, and another division would give other shares.", "zero_of_the_shifts": "The blank only adds HfO₂ to HfO₂, which should shift nothing, yet its vacuum step lies 0.26 ± 0.05 V from that of the stack with no layer, for an unknown cause. So the zero of these shifts is unsure by about that much, and those from the blank were mostly more negative than the measured ones. This layer's mean shift is negative from the blank and positive from the stack with no layer, so the calculation doesn't show which way it moves a threshold.", "threshold_shift_of_all_cells_V": {"mean": -0.252, "standard_error": 0.067, "cells": 127, "mean_from_the_stack_with_no_layer": 0.016}, "r2SCAN": {"vacuum_step_hafnia_less_silica_eV": -1.464, "slab_gap_eV": 2.918, "highest_filled_state_shares": {"O": 0.95, "Si": 0.04, "Hf": 0.0, "Mg": 0.01, "W": 0.0}, "lowest_empty_state_shares": {"O": 0.4, "Si": 0.0, "Hf": 0.05, "Mg": 0.02, "W": 0.52}, "threshold_shift_V": 0.047, "largest_force_left_eV_per_angstrom": 0.116, "dopants": {"Mg": {"effective_coordination_number": 4.09, "oxygen_bond_angstrom": 1.995, "share_of_its_oxygens_on_Si": 0.43, "share_of_its_oxygens_on_Hf": 0.52}, "W": {"effective_coordination_number": 4.07, "oxygen_bond_angstrom": 1.795, "share_of_its_oxygens_on_Si": 0.0, "share_of_its_oxygens_on_Hf": 0.5}}, "Si_O_Si_bridges": 39, "oxygens_on_one_Si": 19, "O_O_bonds": 0}, "structure_from_the_learned_potentials": {"cell_angstrom": [10.5, 10.5, 29.0], "elements": "O O O O O O Si O O O O O Si Si O O Si O O Si O O Si Si O O O Si O Si Si O O O O O Si O O O Si O O Si Si Si O Si Si Si Si Si O O Si Si O O O O O Si O O Si O O O O O O O Hf O Hf Hf O Hf Hf Hf O Hf O O O O O O O Hf Hf O Hf Hf O O O O Hf O O O Hf O O O O Hf O O O O O Hf O O O Hf Hf Hf O Hf O O O Hf Hf O O O O O O O O O O Hf Hf O O O Hf O Mg O O O Mg W Mg O O O O W Mg Mg O Mg O O O O", "tags": "11011101000011110100001111110101011001101010001011111001111110011000000121112121222212212121211121221121211211122111211112222122112212222121112211111111111111111111", "positions_angstrom": [[8.986, 4.101, 11.174], [2.82, 0.167, 12.976], [5.738, 10.232, 6.492], [4.774, 6.314, 11.595], [3.028, 5.475, 13.466], [4.042, 3.422, 12.473], [6.43, 6.566, 7.72], [9.677, 6.775, 11.575], [1.25, 0.537, 7.605], [0.655, 1.933, 5.484], [3.642, 8.702, 6.93], [6.142, 5.999, 9.242], [5.129, 2.384, 11.891], [5.264, 7.073, 10.209], [10.06, 1.318, 9.265], [4.614, 7.198, 14.307], [0.728, 7.141, 8.121], [2.211, 1.87, 9.69], [9.621, 7.134, 5.574], [8.644, 1.46, 8.459], [10.139, 5.967, 7.878], [3.02, 0.403, 5.812], [3.943, 6.783, 12.912], [7.132, 0.541, 16.142], [7.437, 9.45, 15.916], [8.494, 1.481, 11.806], [9.253, 8.978, 10.238], [9.508, 5.283, 12.188], [0.461, 9.756, 5.379], [6.953, 7.945, 16.302], [0.999, 1.764, 8.642], [3.026, 8.022, 12.436], [2.16, 6.698, 7.469], [0.897, 7.414, 9.711], [6.503, 3.171, 11.59], [4.944, 6.432, 7.006], [1.363, 0.512, 5.988], [7.78, 2.422, 9.431], [9.842, 10.244, 14.559], [7.773, 0.113, 8.233], [3.478, 0.801, 9.808], [8.379, 9.39, 6.062], [3.683, 2.13, 14.828], [7.14, 9.61, 7.12], [4.124, 10.233, 6.869], [3.674, 7.267, 7.641], [5.269, 1.174, 12.989], [10.28, 2.947, 6.469], [10.38, 8.07, 10.84], [7.545, 5.454, 14.726], [2.391, 9.443, 11.981], [7.994, 2.786, 11.035], [0.492, 4.932, 12.767], [0.056, 8.493, 7.526], [9.87, 8.713, 6.073], [4.032, 0.724, 13.972], [9.805, 2.579, 14.77], [0.821, 9.019, 11.846], [4.64, 1.641, 10.523], [6.156, 4.574, 14.617], [9.781, 3.602, 17.634], [9.252, 5.818, 6.522], [8.962, 2.128, 7.007], [6.024, 8.412, 10.58], [8.586, 0.335, 18.748], [9.746, 4.379, 5.878], [3.961, 7.389, 9.236], [6.796, 8.162, 7.783], [7.65, 5.815, 6.928], [4.055, 0.388, 8.363], [0.745, 3.134, 7.785], [2.952, 9.968, 10.541], [5.15, 6.575, 22.091], [8.343, 1.58, 19.868], [4.942, 0.201, 18.399], [4.275, 4.089, 14.72], [5.149, 2.691, 23.564], [8.719, 5.363, 18.083], [3.4, 3.987, 23.194], [1.619, 0.258, 18.203], [1.65, 2.692, 23.566], [6.901, 9.238, 23.192], [10.4, 0.209, 21.806], [6.9, 2.738, 21.61], [2.171, 6.872, 15.858], [5.152, 7.944, 23.562], [5.15, 10.384, 23.616], [7.454, 1.542, 14.949], [3.398, 2.737, 21.609], [1.978, 5.512, 17.342], [3.4, 9.238, 23.192], [8.251, 1.097, 17.251], [6.898, 3.988, 23.194], [10.335, 2.845, 19.396], [4.994, 9.225, 19.764], [1.628, 1.608, 19.985], [3.4, 0.21, 21.802], [7.689, 7.329, 17.65], [8.648, 6.574, 22.092], [10.403, 7.988, 21.605], [3.409, 6.59, 18.147], [8.684, 4.123, 19.805], [10.4, 9.235, 23.193], [3.315, 9.415, 17.692], [3.401, 5.46, 21.805], [1.594, 9.276, 19.566], [4.893, 4.09, 19.582], [1.649, 6.574, 22.09], [10.233, 0.956, 18.558], [1.322, 1.262, 16.258], [5.276, 1.611, 19.88], [8.65, 7.943, 23.563], [8.649, 10.384, 23.621], [6.767, 3.225, 19.612], [0.093, 6.347, 17.95], [8.412, 4.902, 15.977], [10.401, 2.735, 21.612], [6.934, 8.202, 19.518], [0.002, 7.888, 19.398], [3.294, 2.905, 19.528], [4.422, 9.976, 14.9], [5.151, 1.324, 22.091], [3.401, 7.987, 21.607], [1.65, 5.133, 23.617], [5.149, 5.134, 23.618], [3.725, 8.308, 15.756], [1.65, 1.324, 22.093], [8.651, 2.693, 23.566], [1.409, 4.28, 15.575], [3.312, 1.47, 18.143], [8.646, 5.134, 23.62], [6.898, 5.46, 21.804], [1.654, 6.82, 20.046], [6.903, 7.988, 21.606], [1.649, 7.942, 23.561], [6.902, 0.212, 21.804], [1.651, 10.383, 23.619], [3.346, 8.049, 19.49], [10.399, 3.988, 23.196], [6.986, 10.113, 18.687], [5.409, 6.807, 19.838], [8.661, 6.828, 19.902], [8.652, 1.325, 22.095], [10.398, 5.46, 21.806], [1.176, 6.028, 14.315], [1.519, 2.407, 13.374], [8.392, 5.328, 13.367], [7.243, 7.02, 15.028], [7.504, 9.458, 10.248], [0.252, 8.988, 15.404], [8.513, 2.905, 16.213], [1.929, 9.268, 14.981], [3.85, 4.591, 16.588], [6.85, 4.476, 18.035], [0.29, 9.137, 17.245], [1.05, 2.565, 15.052], [5.095, 5.519, 18.193], [8.791, 1.147, 13.625], [9.049, 9.382, 19.429], [2.171, 3.984, 12.328], [5.427, 7.961, 16.84], [10.271, 7.42, 14.753], [1.705, 3.97, 18.863], [5.705, 0.914, 16.755]]}, "structure_after_r2SCAN": {"cell_angstrom": [10.5, 10.5, 29.0], "elements": "O O O O O O Si O O O O O Si Si O O Si O O Si O O Si Si O O O Si O Si Si O O O O O Si O O O Si O O Si Si Si O Si Si Si Si Si O O Si Si O O O O O Si O O Si O O O O O O O Hf O Hf Hf O Hf Hf Hf O Hf O O O O O O O Hf Hf O Hf Hf O O O O Hf O O O Hf O O O O Hf O O O O O Hf O O O Hf Hf Hf O Hf O O O Hf Hf O O O O O O O O O O Hf Hf O O O Hf O Mg O O O Mg W Mg O O O O W Mg Mg O Mg O O O O", "tags": "11011101000011110100001111110101011001101010001011111001111110011000000121112121222212212121211121221121211211122111211112222122112212222121112211111111111111111111", "positions_angstrom": [[8.917, 3.672, 11.191], [2.761, -0.152, 12.901], [5.738, 10.232, 6.492], [4.843, 6.194, 11.527], [2.924, 5.274, 13.229], [3.932, 3.162, 12.462], [6.43, 6.566, 7.72], [9.588, 6.45, 11.401], [1.25, 0.537, 7.605], [0.655, 1.933, 5.484], [3.642, 8.702, 6.93], [6.142, 5.999, 9.242], [5.036, 2.098, 11.979], [5.29, 7.086, 10.201], [10.05, 1.356, 9.288], [4.438, 7.013, 14.186], [0.728, 7.141, 8.121], [2.212, 1.853, 9.701], [9.621, 7.134, 5.574], [8.644, 1.46, 8.459], [10.139, 5.967, 7.878], [3.02, 0.403, 5.812], [3.861, 6.588, 12.748], [7.13, 0.366, 15.774], [7.319, 9.26, 15.502], [8.156, 0.987, 11.485], [9.1, 8.764, 10.275], [9.38, 4.984, 12.065], [0.461, 9.756, 5.379], [6.846, 7.787, 16.01], [0.999, 1.764, 8.642], [2.972, 7.788, 12.158], [2.16, 6.698, 7.469], [0.863, 7.347, 9.712], [6.403, 2.887, 11.65], [4.944, 6.432, 7.006], [1.363, 0.512, 5.988], [7.655, 2.399, 9.325], [9.763, 9.904, 14.197], [7.773, 0.113, 8.233], [3.387, 0.661, 9.799], [8.379, 9.39, 6.062], [3.33, 1.864, 14.717], [7.14, 9.61, 7.12], [4.124, 10.233, 6.869], [3.674, 7.267, 7.641], [5.155, 0.95, 13.139], [10.28, 2.947, 6.469], [10.244, 7.851, 10.814], [7.321, 5.207, 14.5], [2.257, 9.2, 11.857], [7.809, 2.498, 10.945], [0.367, 4.63, 12.624], [0.056, 8.493, 7.526], [9.87, 8.713, 6.073], [3.856, 0.424, 13.985], [9.878, 2.298, 14.434], [0.686, 8.755, 11.872], [4.58, 1.303, 10.646], [5.89, 4.388, 14.431], [9.743, 3.361, 17.3], [9.252, 5.818, 6.522], [8.962, 2.128, 7.007], [6.01, 8.437, 10.613], [8.503, 0.052, 18.393], [9.746, 4.379, 5.878], [3.961, 7.389, 9.236], [6.796, 8.162, 7.783], [7.65, 5.815, 6.928], [4.055, 0.388, 8.363], [0.745, 3.134, 7.785], [2.684, 9.849, 10.415], [5.058, 6.255, 21.716], [8.22, 1.281, 19.508], [4.868, -0.103, 17.897], [4.02, 3.887, 14.604], [5.057, 2.371, 23.189], [8.606, 5.092, 17.774], [3.307, 3.667, 22.819], [1.518, -0.022, 17.885], [1.558, 2.372, 23.192], [6.809, 8.918, 22.817], [10.308, -0.112, 21.431], [6.807, 2.418, 21.235], [2.002, 6.452, 15.603], [5.06, 7.623, 23.187], [5.057, 10.064, 23.241], [7.518, 1.347, 14.586], [3.305, 2.416, 21.234], [1.867, 5.242, 17.187], [3.308, 8.918, 22.817], [8.299, 0.79, 16.874], [6.805, 3.667, 22.819], [10.266, 2.577, 19.055], [4.912, 9.008, 19.399], [1.593, 1.297, 19.622], [3.308, -0.11, 21.427], [7.641, 7.134, 17.305], [8.555, 6.254, 21.717], [10.311, 7.668, 21.231], [3.37, 6.496, 17.655], [8.599, 3.812, 19.461], [10.308, 8.915, 22.818], [3.148, 9.14, 17.45], [3.309, 5.14, 21.43], [1.46, 8.984, 19.269], [4.808, 3.799, 19.354], [1.557, 6.254, 21.715], [10.152, 0.669, 18.296], [1.179, 0.784, 15.887], [5.162, 1.298, 19.448], [8.558, 7.622, 23.188], [8.557, 10.064, 23.246], [6.67, 2.92, 19.258], [-0.03, 6.066, 17.626], [8.232, 4.617, 15.7], [10.308, 2.415, 21.237], [6.812, 7.96, 19.14], [-0.112, 7.618, 19.036], [3.258, 2.567, 19.146], [4.174, 9.763, 15.027], [5.059, 1.004, 21.716], [3.309, 7.667, 21.232], [1.557, 4.813, 23.242], [5.057, 4.814, 23.244], [3.52, 7.925, 15.703], [1.557, 1.004, 21.719], [8.559, 2.373, 23.192], [1.529, 3.866, 15.284], [3.225, 1.164, 17.719], [8.554, 4.813, 23.245], [6.806, 5.14, 21.429], [1.6, 6.476, 19.609], [6.811, 7.668, 21.231], [1.557, 7.622, 23.186], [6.81, -0.108, 21.429], [1.558, 10.063, 23.244], [3.261, 7.822, 19.164], [10.306, 3.668, 22.821], [6.908, 9.851, 18.275], [5.255, 6.554, 19.504], [8.555, 6.526, 19.543], [8.559, 1.005, 21.72], [10.305, 5.14, 21.431], [1.037, 5.718, 14.095], [1.427, 2.056, 12.963], [8.182, 5.086, 13.151], [7.022, 6.775, 14.784], [7.495, 9.634, 10.566], [0.118, 8.659, 15.115], [8.584, 2.644, 15.838], [1.817, 8.771, 14.684], [3.762, 4.248, 16.549], [6.721, 4.286, 17.787], [0.143, 8.82, 16.96], [1.142, 2.164, 14.701], [4.969, 5.222, 17.972], [8.862, 0.888, 13.303], [8.92, 9.096, 19.111], [2.07, 3.724, 12.075], [5.382, 7.956, 16.69], [10.079, 7.083, 14.54], [1.619, 3.663, 18.601], [5.77, 0.899, 16.446]]}, "run_times": ["melt and quench of 2 cells with the learned potential PET-MAD, 64 runs (164 atoms): 1,999 to 5,488 s each on 4 vCPUs (AMD EPYC, Intel Xeon).", "r²SCAN relaxation, 128 runs (164 atoms): 104 to 896 s each on 16 vCPUs (AMD EPYC, Intel Xeon).", "HSE06 single point, 4 runs (164 atoms): 408 to 715 s each on 16 vCPUs (AMD EPYC, Intel Xeon)."]}